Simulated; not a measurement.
{"formula": "LaCoZn3", "space_group": "P2_1/m", "property": "relaxed structure and formation energy", "method": {"name": "r²SCAN", "program": "dft", "known_error": "On magnetic metals in our tests, it missed measured formation enthalpies by 0.08 eV per atom and volumes by 2% on average. Its competing phases and elements may have used any of our builds. Put on one zero, their energies agreed within 0.13 meV per atom in nine of ten, but about one magnetic run in fifty ended in another state."}, "notes": ["A learned potential took the relaxation's first steps, and DFT finished it. No distortion of lower symmetry was looked for, except any that an order of spins or orbitals brings, so the crystal may be unstable against one.", "The hull is built from a list of measured and predicted phases of these elements, in the same method. Most of those were relaxed by a learned potential and then loosely by DFT, which in a few left the potential's cell as it was.", "In our tests the cohesive energies of 22 transition metals missed by 0.4 eV per atom on average, and a compound carries its elements' errors in proportion.", "The states at the Fermi level are averaged over about 0.1 eV.", "A label such as Zn1 counts that element's sites, in the structure's order.", "The formation energy is relative to double hcp La, ferromagnetic fcc Co (lower in r²SCAN than its usual form) and hcp Zn.", "Our list of phases has no other structure of this formula, so none was compared.", "r²SCAN puts the magnetic metals Cr, Fe and Co too low in energy beside many of their compounds, so one that has been made can seem unstable, most of all where that element is among its competing phases. In our tests, the formation energies of CoSb, Co₂P, Zr₂Co, HfCo₂, FeGe, FeSi and Cr₃Si lay about 0.1 to 0.2 eV per atom above measured ones, but those of Pt's alloys with Cr or Fe (CrPt₃, FePt, FePt₃ and Fe₃Pt) lay about as far below.", "r²SCAN can give a metal moments that are too large, or that the real one lacks, and can choose the wrong order."], "caution": "Some of these results are doubtful; see the notes after them.", "values": {"formation_energy_eV_per_atom": -0.173, "energy_above_hull_meV_per_atom": 133, "cohesive_energy_eV_per_atom": 2.79, "band_gap_eV": 0.0, "states_at_fermi_level_per_eV_per_atom": 0.35, "unenhanced_sommerfeld_coefficient_mJ_per_K2_per_mol_of_atoms": 0.83, "density_g_per_cm3": 7.04, "volume_Å3_per_atom": 18.59, "magnetic_order": "ferromagnetic", "kind_of_order_is_decided_in_this_method": false, "net_moment_μB_per_formula_unit": 1.57, "dimensions_of_bonding": 3, "is_polar": false, "nearest_neighbours_Å": {"Co–Zn": 2.45, "La–Co": 3.1}, "neighbours": {"La": "4 Co (1 at 3.10, 1 at 3.11 and 2 at 3.39 Å) and 12 Zn at 3.16 to 3.35 Å", "Co": "5 Zn (1 at 2.45, 2 at 2.50 and 2 at 2.51 Å) and 4 La (1 at 3.10, 1 at 3.11 and 2 at 3.39 Å)", "Zn1": "1 Co at 2.45 Å, 4 Zn (2 at 2.61 and 2 at 2.64 Å) and 4 La (1 at 3.24, 2 at 3.29 and 1 at 3.35 Å)", "Zn2": "2 Co at 2.50 and 2.51 Å, 3 Zn (1 at 2.61, 1 at 2.62 and 1 at 2.64 Å) and 4 La (1 at 3.16, 1 at 3.19 and 2 at 3.23 Å)"}, "shortest_distances_of_other_pairs_Å": {"Co–Co": 3.64}, "lowest_mixture_of_other_formulas": [{"formula": "LaZn4", "space_group": "Cmcm", "share_of_atoms": 0.5, "formation_energy_eV_per_atom": -0.372, "structure_is_from": "the Materials Project"}, {"formula": "LaZn2", "space_group": "Imma", "share_of_atoms": 0.3, "formation_energy_eV_per_atom": -0.4, "structure_is_from": "the Materials Project"}, {"formula": "Co", "share_of_atoms": 0.2}], "energy_above_that_mixture_meV_per_atom": 133}, "structure": {"cell": {"a": 5.232, "b": 6.207, "c": 5.893, "beta": 103.77}, "sites": [["La", "2e", 0.2397, 0.25, 0.2418], ["Co", "2e", 0.6594, 0.25, 0.9494], ["Zn", "2e", 0.8208, 0.25, 0.5916], ["Zn", "4f", 0.2603, 0.0388, 0.746]], "relaxed_in": "r²SCAN", "before_relaxation": {"source": "a calculated one from the Alexandria database", "space_group": "Cmcm", "cell": {"a": 6.781, "b": 9.174, "c": 6.016}, "sites": [["La", "4c", 0, 0.236, 0.25], ["Co", "4c", 0, 0.9173, 0.25], ["Zn", "4c", 0, 0.6576, 0.25], ["Zn", "8e", 0.2652, 0, 0]]}}, "notes_on_the_results": {"notes": ["The crystal's relaxation began in space group Cmcm with 10 atoms in the primitive cell, and didn't keep that symmetry.", "The magnetic order is undecided, since an order that lay near or below parallel spins in rougher runs has no final run on this structure."]}, "run_times": {"relaxation_and_ground_state": ["The learned potential PET-OMat, first guess at the structure, which DFT may not use (10 atoms): 7 s on 4 vCPUs (Intel Xeon).", "r²SCAN single point, 8 runs (10 atoms): from 26 s (240 k-points, light settings) to 2.5 min (240 k-points, spin-polarised, light settings) on 4 vCPUs (Intel Xeon), summing to 11 min.", "r²SCAN single point, 31 runs (spin-polarised): from 8 s (10 atoms, 288 k-points, light settings) to 2.1 min (20 atoms, 280 k-points) on 16 vCPUs, summing to 19 min.", "r²SCAN relaxation, 12 runs (spin-polarised): from 27 s (20 atoms, 96 k-points, 3 steps) to 2.3 min (20 atoms, 108 k-points, 5 steps) on 16 vCPUs, summing to 15 min.", "r²SCAN single point with band energies (10 atoms, 448 k-points, bands at 348 k-points, spin-polarised): 63 s on 16 vCPUs (Intel Xeon).", "Together these used 10 vCPU-hours."]}}